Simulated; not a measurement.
{"formula": "LuCr2Si2", "space_group": "I4/mmm", "property": "phonon-limited electrical resistivity", "method": {"name": "An attempt at harmonic phonons and their coupling to each spin's electrons by linear response in PBEsol, without spin–orbit coupling, and then at the Boltzmann equation with the spins held as they came out, whose result our own script scales to the converged plasma energies", "program": "dft"}, "notes": ["Magnons and disorder of the spins are left out. They add to the resistivity and mix the two spins' currents, the more so the nearer the ordering temperature is, which isn't calculated here.", "These numbers are for spins that are held in order, which can itself make directions differ. If the real crystal orders only below 300 K, or not at all, then at 300 K its current isn't polarised, and any disordered moments may scatter more than the phonons do.", "It's in PBEsol since we don't run r²SCAN's linear response on magnets.", "The remaining notes are on the crystal's structure and ground state.", "r²SCAN can give a metal moments that are too large, or that the real one lacks, and can choose the wrong order.", "r²SCAN's large moments on Cr made several metals' volumes over 5% too large in our tests."], "caution": "Some of these results are doubtful; see the notes after them.", "values": {"resistivity_300K_microohm_cm": null}, "structure": {"cell": {"a": 3.907, "c": 10.648}, "sites": [["Lu", "2a", 0, 0, 0], ["Cr", "4d", 0, 0.5, 0.25], ["Si", "4e", 0, 0, 0.3899]], "relaxed_in": "r²SCAN", "starting_structure": "a calculated one from the Materials Project"}, "ground_state": {"method": "r²SCAN", "program": "dft", "energy_above_hull_meV_per_atom": 0, "magnetic_order": "antiferromagnetic"}, "notes_on_the_results": {"notes": ["No value is given. PBEsol loses or turns 45% of its moments, so the response would be of another state than the ground state's. Either state may be the real one.", "The run's numbers follow all the same. They may be far off.", "The DFT code relaxed the crystal again in PBEsol, starting from the ground state's magnetic order, where its volume is 6.9% smaller. The moments within its atoms' spheres are 45% below the ground state's. Linear response gave its harmonic phonons and their coupling to each spin's electrons, on a mesh that stands for a supercell 11 Å wide.", "With the spins held as they came out, the Boltzmann equation gives a perfect crystal 48.0 μΩ cm from phonons at 300 K, as the inverse of its mean conductivity. It is 38.9 in the plane of a and b, and 89.9 along c. The mean free path, weighted by the current, is 6.02 nm.", "Carriers, in PBEsol: those of each spin have a plasma energy of 1.87 eV and 0.14 states per eV per atom, with λ = 0.30 and λ_tr = 0.29. λ_tr counts each collision by how much it turns the current.", "The two spins conduct alike along every direction, so the current isn't polarised.", "By Drude's formula, the resistivity is scaled from the plasma energies on the Fermi surface's mesh to the converged ones. On half as many points along each axis of that mesh, it differs by up to 3%. For any spin that carries much of the current, the full mesh's density of states is within 3% of the converged one. The phonons' own mesh wasn't refined. The phonons were calculated directly at none of the wavevectors that would double the primitive cell, so an instability there could be missed."], "on_the_method": {"known_error": "It leaves out magnons and disorder of the spins, and in our tests it gave 0.24 to 0.79 times the measured resistivities of seven magnets that are ordered at 300 K, and Fe's current a polarisation of 21%, against 77% measured in a film (arXiv:2412.20531). Those runs had passed the checks that this one failed."}}, "run_times": {"this_property": ["PBEsol single point, 2 runs (5 atoms, spin-polarised): 9 s (128 k-points) and 23 s (1,125 k-points) on 4 vCPUs (Intel Xeon).", "PBEsol relaxation (5 atoms, 512 k-points, spin-polarised, 6 steps): 27 s on 4 vCPUs (Intel Xeon).", "PBEsol DFPT electron–phonon coupling with its ground state and Boltzmann resistivity (5 atoms, 9×9×9 k-mesh, 3×3×3 q-mesh, 22×22×22 fine k- and q-mesh, spin-polarised): 20 min on 60 vCPUs (Intel Xeon).", "Together these used 21 vCPU-hours."]}}